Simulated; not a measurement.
{"formula": "Ba2Pd5Sb", "space_group": "I4mm", "property": "Mössbauer parameters", "of": {"nucleus": "121Sb"}, "method": {"name": "r²SCAN", "program": "dft", "known_error": "In our tests its isomer shifts missed 16 measured ones by 0.5 mm/s on average, and its quadrupole couplings missed 83 measured ones of various elements, three of them Sb's, by 10% in the median."}, "notes": ["The parameters are for atoms at rest. Velocities are for the γ ray of 37.13 keV. The coupling is eQVzz, for the ground level's tabulated quadrupole moment Q of −543 mb (Stone, IAEA, INDC(NDS)-0833, 2021).", "The isomer shift is against InSb, from the density at the nucleus by a straight line that is fitted to the measured shifts of 16 sites. In our tests that line put InSb itself at +0.47 mm/s, and not at zero. How well it ranks similar crystals hasn't been tested.", "Spin–orbit coupling is left out, which can move the gradients at and beside Sb. In our tests it moved some heavy elements' by next to nothing, and Bi's in Bi₂Se₃ by over half."], "caution": "Some of these results are doubtful; see the notes after them.", "structure": {"cell": {"a": 6.297, "c": 10.054}, "sites": [["Ba", "4b", 0, 0.5, 0], ["Pd", "2a", 0, 0, 0.054], ["Pd", "8c", 0.2139, 0.2139, 0.2483], ["Sb", "2a", 0, 0, 0.7941]], "relaxed_in": "r²SCAN", "starting_structure": "a calculated one from the Alexandria database"}, "values": {"sites": {"Sb": {"isomer_shift_mm_per_s": 2.21, "quadrupole_coupling_mm_per_s": -0.35}}}, "ground_state": {"method": "r²SCAN", "program": "dft", "energy_above_hull_meV_per_atom": 76, "magnetic_order": "none"}, "notes_on_the_results": {"notes": ["At Sb, a coarser mesh of k-points changes the quadrupole coupling by 0.10 mm/s.", "So its gradient, in 10²¹ V/m², isn't given as a value: Vzz = +0.80 along c (towards a neighbouring Pd) and η = 0.", "By Löwdin's projections, Sb's valence shell holds 1.48 s and 3.54 p electrons, of which the p orbital along the axis of Vzz holds 1.21 electrons, and the two across it 1.17 each on average. These counts move charge from anions to cations, so they compare only between sites with like neighbours, and to about 0.03 electron. In our tests an imbalance of under 0.2 electron followed the gradient poorly. In a few test crystals an s electron was worth about −19 mm/s of shift, and a p electron +1."]}, "run_times": {"this_property": ["r²SCAN single point with electric field gradients (8 atoms, 2,025 k-points): 19 s on 16 vCPUs (AMD EPYC).", "r²SCAN single point with electric field gradients (8 atoms, 10×10×10 k-mesh): 33 s on 4 vCPUs (AMD EPYC).", "r²SCAN single point (8 atoms, 432 k-points): 32 s on 4 vCPUs (AMD EPYC).", "Together these used 9.4 vCPU-minutes."]}}